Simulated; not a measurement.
{"formula": "AlF3", "space_group": "R-3c", "property": "a dopant's or impurity's charge states, levels and formation energy", "of": {"defect": "S on F's site"}, "series": ["Guests on F's site in AlF3 (R-3c)", "S on F's site in different crystals"], "results": {"r²SCAN": {"method": {"name": "r²SCAN supercell at one k-point, searched from several starting structures in PBEsol, corrected for its size, and set against HSE06's band edges, with the energies of the states that are stable or nearly so from a larger supercell of 152 atoms", "program": "VASP 6.6.1 for the supercells and the alignment of the band edges, and our DFT code for the host's permittivities, gap in HSE06 and competing phases, with our own scripts for the search, the relaxations and the size correction", "known_error": "As it's run here, 23 levels of single acceptors were 0.20 eV from measured ones on average, or 48% of their mean depth, and mostly too deep. It gave no value for 1 more, which may be the harder ones. The tests of the method as it's run here weren't blind: the calculation, and our rules for which values count, were refined after results on those cases had been seen, though nothing was fitted to them. With earlier builds and no larger supercell, a blind test missed our pass mark on 15 acceptors, whose depths were 0.20 eV from measured ones on average (75% of the mean depth), and mostly too large. Formation energies were checked only for 8 interstitial 3d metals in Si, and were 0.43 eV (16%) from measured ones on average, and mostly too low.", "formation_energies": "They are VASP's, all lowered by 0.05 eV, which is our DFT code's difference from it on single points at a charge of 0, each with its own elements. That is because VASP's PAW files here are lighter. At a charge of +5 the shifted energy still lies about 0.54 eV above our DFT code's."}, "values": {"host_band_gap_in_HSE06_eV": 10.52, "stable_charges": [5, 4, 3, 1, 0, -1], "transition_levels": [{"charges": "+5/+4", "above_valence_band_eV": 0.78, "below_conduction_band_eV": 9.73}, {"charges": "+4/+3", "above_valence_band_eV": 1.0, "below_conduction_band_eV": 9.51}, {"charges": "+3/+1", "above_valence_band_eV": 2.85, "below_conduction_band_eV": 7.66}, {"charges": "+1/0", "above_valence_band_eV": 3.68, "below_conduction_band_eV": 6.84}, {"charges": "0/-1", "above_valence_band_eV": 6.5, "below_conduction_band_eV": 4.01}], "formation_energy_with_fermi_level_at_valence_band_top_eV": {"+5": -8.25, "+4": -7.46, "+3": -6.46, "+2": -3.07, "+1": -0.76, "0": 2.92, "-1": 9.43}, "formation_energy_with_fermi_level_in_mid_gap_eV": 2.92, "growth_for_these_energies": {"favours_the_defect": "most", "chemical_potentials_from_elements_at_0_K_eV": {"S": 0.0, "F": -4.13}, "in_equilibrium_with": ["elemental S", "solid Al₂S₃ from the Materials Project"]}, "unpaired_electrons": {"+5": 0, "+4": 1, "+3": 0, "+1": 0, "0": 1, "-1": 0}, "capture_of_a_carrier": {"charge_before": -1, "captures": "hole", "zero_phonon_line_eV": 6.5, "relaxation_energy_eV": 1.47, "mean_phonon_energy_meV": 70, "huang_rhys_factor": 21.0, "classical_barrier_to_nonradiative_capture_eV": 4.31, "emission_peak_if_radiative_eV": 5.03, "emission_width_at_300_K_eV": 0.81}}, "bader_charges": {"method": "Bader's partition of r²SCAN's density in our DFT code, on VASP's structures and spins, in units of e. They are usually much smaller than formal charges.", "by_the_cell's_charge": {"+5": {"guest": 2.9, "atom_that_it_replaces": -0.89, "nearest_neighbours": [{"element": "F", "count": 3, "mean_charge": -0.68, "in_the_perfect_crystal": -0.89}]}, "+4": {"guest": 2.1, "atom_that_it_replaces": -0.89, "nearest_neighbours": [{"element": "F", "count": 2, "mean_charge": -0.66, "in_the_perfect_crystal": -0.89}]}, "+3": {"guest": 1.31, "atom_that_it_replaces": -0.89, "nearest_neighbours": [{"element": "F", "count": 2, "mean_charge": -0.68, "in_the_perfect_crystal": -0.89}]}, "+1": {"guest": -0.14, "atom_that_it_replaces": -0.89, "nearest_neighbours": [{"element": "F", "count": 1, "mean_charge": -0.7, "in_the_perfect_crystal": -0.89}]}, "0": {"guest": -0.78, "atom_that_it_replaces": -0.89, "nearest_neighbours": [{"element": "Al", "count": 2, "mean_charge": 2.63, "in_the_perfect_crystal": 2.66}, {"element": "F", "count": 6, "mean_charge": -0.89, "in_the_perfect_crystal": -0.89}]}, "−1": {"guest": -1.51, "atom_that_it_replaces": -0.89, "nearest_neighbours": [{"element": "Al", "count": 2, "mean_charge": 2.61, "in_the_perfect_crystal": 2.66}]}}}, "second_code": {"method": "Our DFT code repeated the stable states in r²SCAN as single points on VASP's structures and spins, with its own PAW files and its own energies of the elements. It then searched each for a lower electronic state, with the spin free and the atoms held. The structures, the band edges, any change in a larger supercell and any hydrogen-like estimate are taken from the first calculation, so those aren't checked.", "levels_above_valence_band": {"(+5/+4)": {"VASP_eV": 0.78, "dft_eV": 0.98, "difference_as_percent_of_the_gap": 1.9}, "(+4/+3)": {"VASP_eV": 1.0, "dft_eV": 1.09, "difference_as_percent_of_the_gap": 0.9}, "(+3/+1)": {"VASP_eV": 2.85, "dft_eV": 2.93, "difference_as_percent_of_the_gap": 0.7}, "(+1/0)": {"VASP_eV": 3.68, "dft_eV": 3.78, "difference_as_percent_of_the_gap": 0.9}, "(0/−1)": {"VASP_eV": 6.5, "dft_eV": 6.46, "difference_as_percent_of_the_gap": -0.4}}, "formation_energy_from_the_elements_in_mid_gap": {"VASP_eV": 7.1, "dft_eV": 7.05, "difference_as_percent": -0.7}, "search_by_charge": {"+5": "It found no state more than 0.05 eV lower.", "+4": "It found no state more than 0.05 eV lower.", "+3": "It found no state more than 0.05 eV lower.", "+1": "It found no state more than 0.05 eV lower.", "0": "It found no state more than 0.05 eV lower.", "−1": "It found no state more than 0.05 eV lower."}}, "g0w0": {"method": "Our DFT code ran G₀W₀ from r²SCAN, without spin–orbit coupling, on the host's own cell, with a k-mesh of 3×3×3, and on the defect's closed shells, with the supercell's 64 sites and one k-point. A closed shell's quasiparticle gives the level with the atoms held, and our own code corrects that for the cell's size, taking its charge as a point. VASP's energy of the relaxation that follows is added where an electron leaves, and subtracted where one arrives. A level that takes several electrons at once is the mean of its steps. These levels weren't converged in the cell's size or checked against measurements, and a d or f level can depend strongly on the functional from which G₀W₀ starts.", "host's_gap_eV": 13.68, "levels": {"(+5/+4)": {"r²SCAN's_level_as_percent_of_HSE06's_gap": 7, "G₀W₀'s_level_above_its_valence_band_eV": 2.54, "as_percent_of_its_gap": 19, "steps": [{"from_charge": 5, "to_charge": 4, "G₀W₀'s_level_with_the_atoms_held_eV": 6.46, "r²SCAN's_relaxation_energy_eV": 3.26, "change_in_a_larger_supercell_eV": -0.66}]}, "(+4/+3)": {"r²SCAN's_level_as_percent_of_HSE06's_gap": 10, "G₀W₀'s_level_above_its_valence_band_eV": 2.57, "as_percent_of_its_gap": 19, "steps": [{"from_charge": 3, "to_charge": 4, "G₀W₀'s_level_with_the_atoms_held_eV": 1.13, "r²SCAN's_relaxation_energy_eV": 1.72, "change_in_a_larger_supercell_eV": -0.27}]}, "(+3/+1)": {"r²SCAN's_level_as_percent_of_HSE06's_gap": 27, "G₀W₀'s_level_above_its_valence_band_eV": 4.6, "as_percent_of_its_gap": 34, "steps": [{"from_charge": 3, "to_charge": 2, "G₀W₀'s_level_with_the_atoms_held_eV": 9.21, "r²SCAN's_relaxation_energy_eV": 3.96, "change_in_a_larger_supercell_eV": -0.03}, {"from_charge": 1, "to_charge": 2, "G₀W₀'s_level_with_the_atoms_held_eV": 2.32, "r²SCAN's_relaxation_energy_eV": 1.74, "change_in_a_larger_supercell_eV": -0.07}]}, "(+1/0)": {"r²SCAN's_level_as_percent_of_HSE06's_gap": 35, "G₀W₀'s_level_above_its_valence_band_eV": 5.55, "as_percent_of_its_gap": 41, "steps": [{"from_charge": 1, "to_charge": 0, "G₀W₀'s_level_with_the_atoms_held_eV": 9.36, "r²SCAN's_relaxation_energy_eV": 3.77, "change_in_a_larger_supercell_eV": -0.04}]}, "(0/−1)": {"r²SCAN's_level_as_percent_of_HSE06's_gap": 62, "G₀W₀'s_level_above_its_valence_band_eV": 8.46, "as_percent_of_its_gap": 62, "steps": [{"from_charge": -1, "to_charge": 0, "G₀W₀'s_level_with_the_atoms_held_eV": 7.0, "r²SCAN's_relaxation_energy_eV": 1.47, "change_in_a_larger_supercell_eV": -0.01}]}}}}, "HSE06": {"method": {"name": "HSE06 supercell at one k-point, with the atoms relaxed from where r²SCAN left them after a search in PBEsol, and also from where the other hybrid did, and corrected for its size, with r²SCAN's changes of energy in a larger supercell of 152 atoms", "program": "Our DFT code, after the semilocal runs in VASP 6.6.1, with our own scripts for the search, the relaxations and the size correction", "known_error": "As it's run here, 22 levels of single acceptors were 0.12 eV from measured ones on average, or 29% of their mean depth. It gave no value for 2 more, which may be the harder ones. The tests of the method as it's run here weren't blind: the calculation, and our rules for which values count, were refined after results on those cases had been seen, though nothing was fitted to them."}, "values": {"host_band_gap_eV": 10.54, "stable_charges": [5, 3, 1, 0, -1], "further_charges_may_be_stable": true, "transition_levels": [{"charges": "+5/+3", "above_valence_band_eV": 1.08, "below_conduction_band_eV": 9.46}, {"charges": "+3/+1", "above_valence_band_eV": 2.95, "below_conduction_band_eV": 7.6}, {"charges": "+1/0", "above_valence_band_eV": 3.89, "below_conduction_band_eV": 6.65}, {"charges": "0/-1", "above_valence_band_eV": 6.39, "below_conduction_band_eV": 4.15}], "capture_of_a_carrier": {"charge_before": -1, "captures": "hole", "zero_phonon_line_eV": 6.39, "relaxation_energy_eV": 1.5, "mean_phonon_energy_meV": 70, "huang_rhys_factor": 21.3, "classical_barrier_to_nonradiative_capture_eV": 3.98, "emission_peak_if_radiative_eV": 4.89, "emission_width_at_300_K_eV": 0.82}}}, "DD-RSH-CAM": {"method": {"name": "DD-RSH-CAM supercell at one k-point, with the atoms relaxed from where r²SCAN left them after a search in PBEsol, and also from where the other hybrid did, and corrected for its size, with r²SCAN's changes of energy in a larger supercell of 152 atoms", "program": "Our DFT code, after the semilocal runs in VASP 6.6.1, with our own scripts for the search, the relaxations and the size correction", "known_error": "As it's run here, 20 levels of single acceptors were 0.53 eV from measured ones on average, or 122% of their mean depth, and mostly too deep. We count that as a miss. It gave no value for 4 more, which may be the harder ones. The tests of the method as it's run here weren't blind: the calculation, and our rules for which values count, were refined after results on those cases had been seen, though nothing was fitted to them."}, "values": {"host_band_gap_eV": 15.53, "stable_charges": [5, 3, 1, 0, -1], "transition_levels": [{"charges": "+5/+3", "above_valence_band_eV": 4.23, "below_conduction_band_eV": 11.3}, {"charges": "+3/+1", "above_valence_band_eV": 6.14, "below_conduction_band_eV": 9.39}, {"charges": "+1/0", "above_valence_band_eV": 6.94, "below_conduction_band_eV": 8.59}, {"charges": "0/-1", "above_valence_band_eV": 9.76, "below_conduction_band_eV": 5.77}], "capture_of_a_carrier": {"charge_before": -1, "captures": "hole", "zero_phonon_line_eV": 9.76, "relaxation_energy_eV": 1.53, "mean_phonon_energy_meV": 74, "huang_rhys_factor": 20.6, "classical_barrier_to_nonradiative_capture_eV": 11.05, "emission_peak_if_radiative_eV": 8.23, "emission_width_at_300_K_eV": 0.84}}}}, "agreement": "The functionals r²SCAN, HSE06 and DD-RSH-CAM agree that this defect can turn positive (a donor level) or negative (an acceptor level), but not on its charges: in r²SCAN it is stable at a charge of +5, +4, +3, +1, 0 and −1; in HSE06 and DD-RSH-CAM at +5, +3, +1, 0 and −1. A level counts here however deep it is, and needn't dope the crystal. Further charges may be stable in HSE06. Of the levels that can be compared, (+5/+3) differs most: HSE06 and DD-RSH-CAM put it 10% and 27% of the way up their gaps, and differ by 17% of the gap. These results aren't independent: the hybrids start from r²SCAN's structures and spins, or from each other's, and try no other charge, and r²SCAN takes HSE06's band edges.", "formation_energy_from_the_elements_in_mid_gap": {"about": "The guest comes from its element at 0 K, and any atom that it replaces returns to its own, so no compound limits their chemical potentials. The Fermi level is in the middle of HSE06's gap, and each method has its own lowest charge there. The elements have r²SCAN's structures and magnetic orders in each method, but for weak moments and moves worth under 0.05 eV, and any change that r²SCAN found in a larger supercell is added in each. Unless it's noted otherwise, the r²SCAN and rev-vdW-DF2 values are VASP's, shifted by our DFT code's difference from it on single points in r²SCAN. The HSE06 value comes from the same code and supercells as its levels, with no dispersion forces. The rev-vdW-DF2 value comes from single points in VASP on r²SCAN's structures and spins, at each charge within 0.5 eV of the lowest in r²SCAN. HSE06's and rev-vdW-DF2's formation energies haven't been checked against measurements.", "r²SCAN": {"program": "VASP, shifted towards our DFT code", "charge": 0, "energy_eV": 7.05}, "HSE06": {"program": "our DFT code", "charge": 0, "energy_eV": 7.07, "by_charge_with_fermi_level_at_valence_band_top_eV": {"+5": -4.88, "+3": -2.71, "+1": 3.18, "0": 7.07, "−1": 13.46}}, "rev-vdW-DF2": {"program": "VASP, shifted towards our DFT code", "charge": 0, "energy_eV": 6.85}, "agreement": {"on_the_sign": "they agree", "spread_eV": 0.22, "spread_as_percent_of_the_mean_size": 3}}, "explaining_quantities": {"about": "These are for the first supercell, and the charges that came out stable, except those whose energy is only an estimate. Each functional relaxes from the last one's structure, and stops once it's predicted to gain under 8 meV more (16 in r²SCAN, after its first step), so distances may be a few hundredths of an Å off its own minimum, or still the last one's. One k-point can split bonds that should be equal, by as much as 6% for a soft centre in a narrow gap, and so a splitting of that size doesn't show a real distortion. A guest's move off its site may be false too. Orbitals are Kohn–Sham ones at the supercell's one k-point, which misses the band edges, and count from that functional's own valence-band top with no correction for the cell's charge, so they aren't transition levels. The nearest atoms needn't all be bonded.", "host_band_edges_on_r²SCAN's_structure_with_the_mean_potentials_aligned": {"r²SCAN": {"valence_band_top_eV": 0.0, "conduction_band_bottom_eV": 9.08}, "HSE06": {"valence_band_top_eV": -1.18, "conduction_band_bottom_eV": 9.34}}, "host_static_permittivity_in_r²SCAN_principal_values": [4.7, 4.7, 5.0], "r²SCAN": {"moments_and_shares": "within VASP's atomic spheres", "nearest_atoms_of_the_replaced_atom_Å": {"Al": [1.8, 1.8]}, "by_charge": {"+5": {"nearest_atoms_Å": {"F": [1.51, 1.52, 1.52]}, "guest_off_its_site_Å": 0.89, "largest_move_of_a_host_atom_Å": 2.86, "the_cell's_moment_μB": 0, "highest_filled_orbital": {"eV": 0.57, "percent_on_the_guest": 0}, "lowest_empty_orbital": {"eV": 5.35, "percent_on_the_guest": 58}}, "+4": {"nearest_atoms_Å": {"F": [1.55, 1.55]}, "guest_off_its_site_Å": 1.45, "largest_move_of_a_host_atom_Å": 2.14, "the_cell's_moment_μB": 1, "moment_on_the_guest_μB": 0.51, "highest_filled_orbital": {"eV": 0.4, "percent_on_the_guest": 49}, "lowest_empty_orbital": {"eV": 2.74, "percent_on_the_guest": 69}}, "+3": {"nearest_atoms_Å": {"F": [1.65, 1.67]}, "guest_off_its_site_Å": 1.5, "largest_move_of_a_host_atom_Å": 2.04, "the_cell's_moment_μB": 0, "highest_filled_orbital": {"eV": 2.75, "percent_on_the_guest": 71}, "lowest_empty_orbital": {"eV": 6.61, "percent_on_the_guest": 62}}, "+1": {"nearest_atoms_Å": {"F": [1.8], "Al": [2.35]}, "guest_off_its_site_Å": 0.91, "largest_move_of_a_host_atom_Å": 0.64, "the_cell's_moment_μB": 0, "highest_filled_orbital": {"eV": 2.17, "percent_on_the_guest": 73}, "lowest_empty_orbital": {"eV": 5.18, "percent_on_the_guest": 64}}, "0": {"nearest_atoms_Å": {"Al": [2.22, 2.24], "F": [2.65, 2.66, 2.66, 2.67, 2.69, 2.7]}, "guest_off_its_site_Å": 0.7, "largest_move_of_a_host_atom_Å": 0.32, "the_cell's_moment_μB": 1, "moment_on_the_guest_μB": 0.56, "highest_filled_orbital": {"eV": 2.94, "percent_on_the_guest": 78}, "lowest_empty_orbital": {"eV": 5.18, "percent_on_the_guest": 80}}, "-1": {"nearest_atoms_Å": {"Al": [2.12, 2.14]}, "guest_off_its_site_Å": 0.7, "largest_move_of_a_host_atom_Å": 0.37, "the_cell's_moment_μB": 0, "highest_filled_orbital": {"eV": 5.04, "percent_on_the_guest": 81}, "lowest_empty_orbital": {"eV": 9.83, "percent_on_the_guest": 2}}}}, "HSE06": {"moments_and_shares": "Hirshfeld's and Voronoi's, in our DFT code", "nearest_atoms_of_the_replaced_atom_Å": {"Al": [1.8, 1.8]}, "by_charge": {"+5": {"nearest_atoms_Å": {"F": [1.5, 1.5, 1.5]}, "guest_off_its_site_Å": 0.9, "largest_move_of_a_host_atom_Å": 2.87, "the_cell's_moment_μB": 0, "highest_filled_orbital": {"eV": 0.57, "percent_on_the_guest": 0}, "lowest_empty_orbital": {"eV": 7.38, "percent_on_the_guest": 59}}, "+3": {"nearest_atoms_Å": {"F": [1.62, 1.64]}, "guest_off_its_site_Å": 1.49, "largest_move_of_a_host_atom_Å": 2.07, "the_cell's_moment_μB": 0, "highest_filled_orbital": {"eV": 3.33, "percent_on_the_guest": 70}, "lowest_empty_orbital": {"eV": 8.55, "percent_on_the_guest": 57}}, "+1": {"nearest_atoms_Å": {"F": [1.74], "Al": [2.33]}, "guest_off_its_site_Å": 0.9, "largest_move_of_a_host_atom_Å": 0.7, "the_cell's_moment_μB": 0, "highest_filled_orbital": {"eV": 2.7, "percent_on_the_guest": 70}, "lowest_empty_orbital": {"eV": 7.35, "percent_on_the_guest": 59}}, "0": {"nearest_atoms_Å": {"Al": [2.22, 2.23], "F": [2.65, 2.65, 2.66, 2.66, 2.68, 2.69]}, "guest_off_its_site_Å": 0.72, "largest_move_of_a_host_atom_Å": 0.31, "the_cell's_moment_μB": 1, "moment_on_the_guest_μB": 0.78, "highest_filled_orbital": {"eV": 3.39, "percent_on_the_guest": 73}, "lowest_empty_orbital": {"eV": 6.58, "percent_on_the_guest": 73}}, "-1": {"nearest_atoms_Å": {"Al": [2.14, 2.14]}, "guest_off_its_site_Å": 0.74, "largest_move_of_a_host_atom_Å": 0.36, "the_cell's_moment_μB": 0, "highest_filled_orbital": {"eV": 5.56, "percent_on_the_guest": 74}, "lowest_empty_orbital": {"eV": 11.27, "percent_on_the_guest": 1}}}}, "DD-RSH-CAM": {"moments_and_shares": "Hirshfeld's and Voronoi's, in our DFT code", "nearest_atoms_of_the_replaced_atom_Å": {"Al": [1.77, 1.77]}, "by_charge": {"+5": {"nearest_atoms_Å": {"F": [1.46, 1.46, 1.46]}, "guest_off_its_site_Å": 0.86, "largest_move_of_a_host_atom_Å": 2.9, "the_cell's_moment_μB": 0, "highest_filled_orbital": {"eV": 0.57, "percent_on_the_guest": 0}, "lowest_empty_orbital": {"eV": 12.76, "percent_on_the_guest": 59}}, "+3": {"nearest_atoms_Å": {"F": [1.57, 1.59]}, "guest_off_its_site_Å": 1.46, "largest_move_of_a_host_atom_Å": 2.11, "the_cell's_moment_μB": 0, "highest_filled_orbital": {"eV": 4.53, "percent_on_the_guest": 73}, "lowest_empty_orbital": {"eV": 13.87, "percent_on_the_guest": 57}}, "+1": {"nearest_atoms_Å": {"F": [1.69], "Al": [2.33]}, "guest_off_its_site_Å": 1.02, "largest_move_of_a_host_atom_Å": 0.79, "the_cell's_moment_μB": 0, "highest_filled_orbital": {"eV": 4.07, "percent_on_the_guest": 74}, "lowest_empty_orbital": {"eV": 12.79, "percent_on_the_guest": 57}}, "0": {"nearest_atoms_Å": {"Al": [2.22, 2.22], "F": [2.62, 2.63, 2.63, 2.64, 2.68, 2.69]}, "guest_off_its_site_Å": 0.81, "largest_move_of_a_host_atom_Å": 0.35, "the_cell's_moment_μB": 1, "moment_on_the_guest_μB": 0.81, "highest_filled_orbital": {"eV": 4.77, "percent_on_the_guest": 76}, "lowest_empty_orbital": {"eV": 11.64, "percent_on_the_guest": 73}}, "-1": {"nearest_atoms_Å": {"Al": [2.12, 2.14]}, "guest_off_its_site_Å": 0.83, "largest_move_of_a_host_atom_Å": 0.41, "the_cell's_moment_μB": 0, "highest_filled_orbital": {"eV": 7.2, "percent_on_the_guest": 76}, "lowest_empty_orbital": {"eV": 16.26, "percent_on_the_guest": 1}}}}}, "structure": {"host": {"relaxed_in": "r²SCAN", "relaxed_by": "our DFT code", "cell": {"a": 4.884, "c": 12.484}, "sites": [["Al", "6b", 0, 0, 0], ["F", "18e", 0.4135, 0, 0.25]], "starting_structure": "a measured one from the Crystallography Open Database"}, "defect_in_r²SCAN": {"supercell_vectors_Å": [[-4.884, -8.459, 0.0], [-9.768, 0.0, 0.0], [-4.884, -2.82, -8.323]], "the_16_nearest_atoms_from_the_guest_by_charge_Å": {"+5": [["F", 0.76, 0.47, -1.22], ["F", 1.08, -0.94, 0.5], ["F", -0.91, -0.96, -0.73], ["F", -1.67, 1.47, -1.11], ["F", 1.58, 1.94, 0.82], ["Al", 0.32, 2.04, 2.13], ["F", -0.62, -2.75, 0.95], ["F", -0.7, 2.86, 0.9], ["F", 1.15, 0.67, 2.84], ["F", 0.73, -2.8, -1.24], ["F", -1.65, -1.05, 2.69], ["F", -0.8, 0.56, -3.23], ["F", -1.16, 1.47, 2.86], ["Al", -2.4, 0.43, -2.48], ["F", -3.16, -1.57, 0.74], ["Al", -2.09, 2.98, -0.22]], "+4": [["F", 1.4, 0.25, 0.62], ["F", -0.7, 1.24, 0.62], ["F", -1.9, 0.16, -1.34], ["F", 1.06, -1.61, -1.33], ["F", 1.09, 1.82, -1.38], ["F", -1.29, -2.33, -1.46], ["Al", 0.14, -3.02, -0.59], ["F", -1.39, -0.12, 2.79], ["Al", -2.64, 1.65, -0.59], ["F", 1.01, -1.05, 2.82], ["Al", 2.72, 1.71, -0.6], ["F", 0.64, 1.51, 2.84], ["F", -1.39, 2.59, -1.51], ["F", 2.94, 0.17, -1.54], ["F", 1.42, -3.02, 0.63], ["F", -3.36, 0.55, 0.6]], "+3": [["F", 1.42, 0.41, 0.72], ["F", -0.89, 1.19, 0.76], ["F", 1.1, -1.62, -1.2], ["F", -2.01, 0.17, -1.2], ["F", 1.17, 2.02, -1.26], ["Al", 0.11, -2.86, -0.33], ["F", -1.32, -2.28, -1.29], ["Al", -2.52, 1.67, -0.3], ["Al", 2.63, 1.7, -0.32], ["F", 2.94, 0.21, -1.35], ["F", -1.37, 2.65, -1.32], ["F", 1.03, -0.99, 2.99], ["F", -1.43, -0.07, 2.99], ["F", 1.44, -2.96, 0.85], ["F", 0.61, 1.6, 3.01], ["F", -3.4, 0.58, 0.82]], "+1": [["F", -0.32, 1.0, -1.46], ["Al", 1.3, -1.69, -0.98], ["Al", 1.3, 1.48, 1.33], ["F", -0.08, -1.47, -2.19], ["F", -0.62, -1.44, 2.16], ["F", 0.25, 2.65, 0.37], ["F", -0.06, 1.1, 2.48], ["F", 0.29, -2.73, 0.12], ["F", -2.17, 1.74, 0.18], ["F", -2.21, -1.97, 0.22], ["F", 2.29, -0.49, -1.88], ["F", -2.44, -0.5, -1.83], ["F", 2.63, 1.66, 0.15], ["F", 2.29, 0.21, 2.16], ["Al", -1.16, 2.88, -0.73], ["F", 2.63, -1.81, 0.23]], "0": [["Al", 1.12, 1.55, 1.13], ["Al", 1.12, -1.56, -1.14], ["F", -0.26, 1.25, 2.33], ["F", -0.86, -1.42, 2.08], ["F", -0.86, 1.4, -2.1], ["F", -0.26, -1.27, -2.34], ["F", 0.12, 2.69, 0.06], ["F", 0.12, -2.7, -0.07], ["F", -2.34, 1.81, -0.02], ["F", -2.34, -1.83, 0.01], ["F", 2.13, 0.36, 2.06], ["F", 2.13, -0.38, -2.07], ["F", 2.51, 1.75, 0.0], ["F", 2.51, -1.76, -0.01], ["Al", -1.31, 2.85, -1.05], ["Al", -1.31, -2.87, 1.04]], "-1": [["Al", 1.07, 1.48, 1.07], ["Al", 1.07, -1.5, -1.08], ["F", -0.29, 1.29, 2.36], ["F", -0.29, -1.32, -2.37], ["F", 0.13, 2.76, 0.06], ["F", 0.14, -2.78, -0.07], ["F", -0.91, 1.5, -2.22], ["F", -0.91, -1.52, 2.21], ["F", -2.35, 1.82, -0.02], ["F", -2.35, -1.84, 0.01], ["F", 2.14, 0.37, 2.08], ["F", 2.14, -0.39, -2.09], ["F", 2.54, 1.75, 0.01], ["F", 2.54, -1.77, -0.02], ["Al", -1.28, 2.83, -1.05], ["Al", -1.28, -2.85, 1.04]]}}}, "notes": {"on all the methods": ["Charges from +7 to −1 were calculated, in a supercell of 64 atoms whose images lie 9.8 Å apart. There, at one mean-value k-point, away from Γ, VASP relaxed 125 defect structures with PBEsol, and then, with r²SCAN, the best at each charge that the defect held. A relaxation stops, often at its first step in the second functional, once it is predicted to gain under 4 meV more in the first or 8 meV in the second (16 after its first step), and that gain is counted. One that runs out of steps may have up to 50 meV left. The size correction (after Kumagai and Oba) uses a static permittivity of 4.7 to 5.0 by axis. Of the structures in PBEsol, 56 began from random distortions, at charges of +5, +4, +2, +1, 0 and −1, and seven of these came to no usable end. Where PBEsol left other forms near the best there, the lowest few were relaxed in r²SCAN too. Last, 14 in PBEsol began from the best structure of a nearby charge, which led to a lower state at a charge of +3. That stage, with its finds carried to nearby charges, lowered the first supercell's own state by 0.93 eV at +3. Since the first supercell's size can decide between close structures, three more of them, at charges of +5, +4 and +2, were relaxed in r²SCAN in a larger one too. So were two that came of relaxing a winner's structure at a nearby charge in the first supercell, at charges of +3 and +2. For the charge +4 such a structure lies 0.19 eV (2% of HSE06's gap) below the earlier choice there, and 0.15 eV above it in the first supercell. It takes that one's place in both cells. For the charge +3 such a structure lies 1.19 eV (11% of HSE06's gap) below the earlier choice there, and 0.83 eV below it in the first supercell. It began from a structure that had won at +4, and takes the earlier one's place in both cells. A structure that was replaced didn't go on to the hybrids, in which it could be the lower. Its best at +6 was so far from stable in PBEsol that it was taken no further.", "Only the nearest neighbours are listed, so longer bonds may be left out.", "Every value leaves out spin–orbit coupling, which in r²SCAN hardly changes the host's gap.", "The host was relaxed with its symmetry kept. On a coarser k-mesh that both codes took, VASP's gap with the supercell's PAW files differs from our DFT code's in HSE06 by −0.041 eV (−0.4%), and in DD-RSH-CAM by −0.172 eV (−1.1%). The conduction-band bottom is set by our DFT code's gap, so depths below it from VASP's cells would change by as much against VASP's own.", "DD-RSH-CAM's share of exact exchange comes from the electronic permittivity in r²SCAN, and wasn't made self-consistent. Fitted to the screening in the random-phase approximation on r²SCAN's bands, its inverse range is 1.55 Å⁻¹.", "The search can still miss a lower structure. In 91 settled defects of a random sample, twelve further random starting structures at each charge that they held lowered the least energy at some Fermi level by over 0.1 eV in 11, in r²SCAN's first supercell. The median of those falls was 0.4 eV (17% of the gap), and the largest 1.9 eV. Counting unstable charges too, 27 of 424 states fell by over 0.1 eV. This record's values include no such further random structures.", "To scale any error here, 0.1 eV is 0.95% of this crystal's gap in HSE06. The tests and other runs of ours that the methods' notes cite mostly used earlier builds of the programs."], "on r²SCAN": ["In r²SCAN the two codes differ on the level (+5/+4) by 0.20 eV, or 2% of the gap.", "Aligned by the mean electrostatic potential, HSE06's valence-band top lies 1.18 eV below r²SCAN's, and its conduction-band bottom 0.26 eV above r²SCAN's, whose gap is 9.08 eV with the supercell's settings. Unless it is said below, a deep level stays put while those edges move, so its depth changes by that edge's shift.", "With r²SCAN, VASP also relaxed the states that are stable or nearly so in a larger supercell, of 152 atoms whose images lie 12.5 Å apart, and corrected them likewise. That changed their energies by +1.01 eV at +5, +0.34 eV at +4, +0.07 eV at +3, +0.04 eV at +2, −0.03 eV at +1, −0.07 eV at 0 and −0.08 eV at −1. The results include those changes, while the structures and the relaxation that follows a capture are the first cell's. Any other charge takes the change of the nearest one that was repeated, or of that one's earlier structure where the larger cell chose another. Counting from the valence-band top, and with the structures that the larger cell chose, the first cell alone gave (+5/+3) at 1.36 eV; (+3/+1) at 2.90 eV; (+1/0) at 3.71 eV; (0/−1) at 6.51 eV. A still larger cell might move (+5/+4) and (+4/+3) by up to as much again, either way.", "The level (+3/+1) takes more than one electron at once (negative U), and there the charge +2 lies 0.53 eV higher.", "At a charge of −1, it has 2 Al at 2.13 Å, where F had 2 Al at 1.80 Å, and lies 0.7 Å off the site. At a charge of 0, with one unpaired electron and 82% of the atoms' spin on one S, it has 2 Al at 2.23 Å and 6 F at 2.65 to 2.70 Å, where F had 2 Al at 1.80 Å and 4 F at 2.55 Å, and lies 0.7 Å off the site. At a charge of +1, it has 1 F at 1.80 Å, where F had 2 Al at 1.80 Å (of which 2 Al are now 2.36 Å away), and lies 0.9 Å off the site. At a charge of +3, it has 2 F at 1.66 Å, where F had 2 Al at 1.80 Å (of which 2 Al are now 2.89 to 3.88 Å away), and lies 1.5 Å off the site, and one Al atom has moved 2.0 Å away from the defect's site. At a charge of +4, with one unpaired electron and 70% of the atoms' spin on one S, it has 2 F at 1.55 Å, where F had 2 Al at 1.80 Å (of which 2 Al are now 3.08 to 3.77 Å away), and lies 1.5 Å off the site, and one Al atom has moved 2.1 Å away from the defect's site.", "At a charge of −1 the defect can capture a hole from the valence-band top, which frees 6.50 eV. The atoms then move, by 1.7 amu^½ Å in mass-weighted distance, and give 1.47 eV to phonons, so the emission peaks at 5.03 eV. Of that relaxation, 0.67 eV is the correction for the cell's size, mostly for the ions' polarisation beyond it. The motion and its forces are only those within the cell. By the forces that set off that motion, the phonons' mean energy is 70 meV, and so the Huang–Rhys factor is 21. That makes the band 0.76 eV wide at half its height in the cold, and 0.81 eV at 300 K. The two states' parabolas cross 4.3 eV up, which is the classical barrier to capture without light. Any error in HSE06's gap passes into these energies. Stiff modes rule the phonons' mean energy, so the Huang–Rhys factor is a lower bound. The hole is taken from its band's edge, though by this method it first traps itself in this crystal, by 1.62 eV, which would lower the zero-phonon line by as much. In our tests of an earlier version of this method in GaN, emission peaks were 0.15 to 0.9 eV too low, or 4 to 26% of its gap.", "At a charge of +7 and +5 at least one starting structure didn't settle, or moved atoms too far out for this cell, and is left out. At a charge of +5 the correction for the cell's size is 9.1 eV. It takes the charge as a point, and hasn't been tested here at so high a charge, so what rests on that state is less sure than usual.", "F₂ is taken as no richer than at 1000 K and 1 bar, and all else is at 0 K. With the Fermi level less than 2.15 eV above the valence-band top, or less than 1.09 eV below the conduction-band bottom, its energy is below zero, so it would form until it had pushed the Fermi level back.", "The size correction reaches 9.1 eV in the first supercell, so the energy at a charge of +5, +4, +3 and +2 is less sure. The level (+5/+4) lies inside r²SCAN's own valence band, and would leave the gap if it moved with that edge to HSE06's. The level (+4/+3) lies inside r²SCAN's own valence band, and would leave the gap if it moved with that edge to HSE06's. By this method, the last hole at a charge of +5 and +4 is bound hardly more deeply, if at all, than one that traps itself in the perfect crystal, which gains 1.62 eV with its self-interaction avoided. So it may belong or pass to the host, and those charges may not be stable. The charge +4 is stable by only 0.11 eV, which is within this method's error, so it may not be stable at all. Its structure at a charge of +5 isn't described here, and may differ by bonds that are broken or made. HSE06 often makes so wide a gap too narrow, by a few tenths of an eV or, in the widest, by over 2 eV, so levels may lie further from one edge or both than is given, and one just inside the true gap may be missed. The edges' error also passes into the formation energies of charged states, and of those with a shallow or localised carrier.", "The chemical potentials rest on energies at 0 K in r²SCAN, by our DFT code, of the elements, the host and any competing phases, each relaxed within its symmetry and searched for lower magnetic states in small cells. Those phases were picked from lists of known and predicted crystals by earlier calculations and learned potentials' estimates, so one may have been missed. Unmeasured cells that seem to be only the host with a little of the guest weren't counted."], "on HSE06": ["Our DFT code then relaxed the perfect cell and eight of the defect's structures in HSE06, on the same lattice. The perfect cell's atoms moved by up to 0.01 Å, which gained 0.02 eV, and the defect's structures were given the same moves beforehand. The valence-band top and the gap of 10.54 eV are HSE06's by our DFT code for the crystal's own cell, whose atoms were relaxed likewise, but on a k-mesh and with its symmetry kept. That widened the gap by 0.03 eV.", "At each structure's end our DFT code searched for a lower electronic state, with the net spin free. The atoms were held in that search, so it can miss a state that is lower only once they have moved. For the states that count it found none more than 0.03 eV lower.", "At a charge of +5 the defect was also relaxed from the structure and spin that it has in DD-RSH-CAM, which gave no clearly lower state that it holds tightly.", "With r²SCAN, VASP also relaxed the states that are stable or nearly so in a larger supercell, of 152 atoms whose images lie 12.5 Å apart, and corrected them likewise. That changed their energies by +1.01 eV at +5, +0.34 eV at +4, +0.07 eV at +3, +0.04 eV at +2, −0.03 eV at +1, −0.07 eV at 0 and −0.08 eV at −1. HSE06 wasn't run in that cell, and its energies at those charges are given the same changes. A still larger cell might move a level by up to as much again, either way. Any other charge takes the change of the nearest one that was repeated, or of that one's earlier structure where the larger cell chose another.", "As the Fermi level rises through the gap, the defect's charge goes from +5 to +3, then +1, then 0, then −1. (+5/+3) lies 1.08 eV above the valence-band top and 9.46 eV below the conduction-band bottom. It takes more than one electron at once, but there the charge +4 lies 0.09 eV higher, so near that a negative U isn't shown. (+3/+1) lies 2.95 eV above the valence-band top and 7.60 eV below the conduction-band bottom. It takes more than one electron at once (negative U), and there the charge +2 lies 0.72 eV higher. (+1/0) lies 3.89 eV above the valence-band top and 6.65 eV below the conduction-band bottom. (0/−1) lies 6.39 eV above the valence-band top and 4.15 eV below the conduction-band bottom.", "Counting from the valence-band top, the study from r²SCAN's energies, in HSE06's gap of 10.52 eV on r²SCAN's structure, has (+5/+4) at 0.78 eV; (+4/+3) at 1.00 eV; (+3/+1) at 2.85 eV; (+1/0) at 3.68 eV; (0/−1) at 6.50 eV.", "At a charge of −1, it has 2 Al at 2.14 Å, where F had 2 Al at 1.80 Å, and lies 0.7 Å off the site. At a charge of 0, with one unpaired electron and 78% of the atoms' spin on one S, it has 2 Al at 2.22 Å and 6 F at 2.65 to 2.69 Å, where F had 2 Al at 1.80 Å and 4 F at 2.55 Å, and lies 0.7 Å off the site. At a charge of +1, it has 1 F at 1.74 Å, where F had 2 Al at 1.80 Å (of which 2 Al are now 2.34 Å away), and lies 0.9 Å off the site. At a charge of +3, it has 2 F at 1.63 Å, where F had 2 Al at 1.80 Å (of which 2 Al are now 2.90 to 3.87 Å away), and lies 1.5 Å off the site, and one Al atom has moved 2.1 Å away from the defect's site. At a charge of +5, it has 3 F at 1.50 Å, where F had 2 Al at 1.80 Å (of which 2 Al are now 2.98 to 3.96 Å away), and lies 0.9 Å off the site, and one Al atom has moved 2.9 Å away from the defect's site.", "The defect's own relaxation in HSE06 gained 0.03 eV at +5, 0.03 eV at +4, 0.03 eV at +3, 0.04 eV at +2, 0.03 eV at +1, 0.01 eV at 0 and 0.01 eV at −1.", "At a charge of −1 the defect can capture a hole from the valence-band top, which frees 6.39 eV. The atoms then move, by 1.7 amu^½ Å in mass-weighted distance, and give 1.50 eV to phonons, so the emission peaks at 4.89 eV. Of that relaxation, 0.67 eV is the correction for the cell's size, mostly for the ions' polarisation beyond it. The motion and its forces are only those within the cell. By the forces that set off that motion, the phonons' mean energy is 70 meV, and so the Huang–Rhys factor is 21. That makes the band 0.77 eV wide at half its height in the cold, and 0.82 eV at 300 K. The two states' parabolas cross 4.0 eV up, which is the classical barrier to capture without light. Any error in HSE06's gap passes into these energies. Stiff modes rule the phonons' mean energy, so the Huang–Rhys factor is a lower bound. This hybrid's light, as it's calculated here, wasn't checked against measurement.", "At a charge of +7 and +5 at least one starting structure didn't settle, or moved atoms too far out for this cell, and is left out. At a charge of +5 the correction for the cell's size is 7.7 eV. It takes the charge as a point, and hasn't been tested here at so high a charge, so what rests on that state is less sure than usual.", "In the study in r²SCAN, the last hole at a charge of +5 is bound hardly more deeply, if at all, than one that traps itself in the perfect crystal, which gains 1.62 eV with its self-interaction avoided. So it may belong or pass to the host, and that charge may not be stable. HSE06 often makes so wide a gap too narrow, by a few tenths of an eV or, in the widest, by over 2 eV, so levels may lie further from one edge or both than is given, and one just inside the true gap may be missed."], "on DD-RSH-CAM": ["Our DFT code then relaxed the perfect cell and eight of the defect's structures in DD-RSH-CAM, on the same lattice. The perfect cell's atoms moved by up to 0.14 Å, which gained 0.98 eV, and the defect's structures were given the same moves beforehand. The valence-band top and the gap of 15.53 eV are DD-RSH-CAM's by our DFT code for the crystal's own cell, whose atoms were relaxed likewise, but on a k-mesh and with its symmetry kept. That widened the gap by 0.12 eV. DD-RSH-CAM's share of exact exchange falls from 100% at short range to 51% at long range, which is the inverse of the crystal's electronic permittivity, and is half way between at 0.3 Å.", "At each structure's end our DFT code searched for a lower electronic state, with the net spin free. The atoms were held in that search, so it can miss a state that is lower only once they have moved. For the states that count it found none more than 0.03 eV lower.", "At a charge of +5 the defect was also relaxed from the structure and spin that it has in HSE06, which gave no clearly lower state that it holds tightly.", "With r²SCAN, VASP also relaxed the states that are stable or nearly so in a larger supercell, of 152 atoms whose images lie 12.5 Å apart, and corrected them likewise. That changed their energies by +1.01 eV at +5, +0.34 eV at +4, +0.07 eV at +3, +0.04 eV at +2, −0.03 eV at +1, −0.07 eV at 0 and −0.08 eV at −1. DD-RSH-CAM wasn't run in that cell, and its energies at those charges are given the same changes. A still larger cell might move a level by up to as much again, either way. Any other charge takes the change of the nearest one that was repeated, or of that one's earlier structure where the larger cell chose another.", "As the Fermi level rises through the gap, the defect's charge goes from +5 to +3, then +1, then 0, then −1. (+5/+3) lies 4.23 eV above the valence-band top and 11.30 eV below the conduction-band bottom. It takes more than one electron at once (negative U), and there the charge +4 lies 0.17 eV higher. (+3/+1) lies 6.14 eV above the valence-band top and 9.39 eV below the conduction-band bottom. It takes more than one electron at once (negative U), and there the charge +2 lies 0.68 eV higher. (+1/0) lies 6.94 eV above the valence-band top and 8.59 eV below the conduction-band bottom. (0/−1) lies 9.76 eV above the valence-band top and 5.77 eV below the conduction-band bottom.", "Counting from the valence-band top, the study from r²SCAN's energies, in HSE06's gap of 10.5 eV, has (+5/+4) at 0.78 eV; (+4/+3) at 1.00 eV; (+3/+1) at 2.85 eV; (+1/0) at 3.68 eV; (0/−1) at 6.50 eV. That puts (+5/+4) 9.73 eV, (+4/+3) 9.51 eV, (+3/+1) 7.66 eV, (+1/0) 6.84 eV and (0/−1) 4.01 eV below HSE06's conduction-band bottom.", "At a charge of −1, it has 2 Al at 2.13 Å, where F had 2 Al at 1.77 Å, and lies 0.8 Å off the site. At a charge of 0, with one unpaired electron and 81% of the atoms' spin on one S, it has 2 Al at 2.22 Å and 6 F at 2.62 to 2.69 Å, where F had 2 Al at 1.77 Å and 4 F at 2.49 to 2.53 Å, and lies 0.8 Å off the site. At a charge of +1, it has 1 F at 1.69 Å, where F had 2 Al at 1.77 Å (of which 2 Al are now 2.34 Å away), and lies 1.0 Å off the site, and one F atom has moved 0.8 Å towards the defect's site. At a charge of +3, it has 2 F at 1.58 Å, where F had 2 Al at 1.77 Å (of which 2 Al are now 2.89 to 3.92 Å away), and lies 1.5 Å off the site, and one Al atom has moved 2.1 Å away from the defect's site. At a charge of +5, it has 3 F at 1.46 Å, where F had 2 Al at 1.77 Å (of which 2 Al are now 2.95 to 3.94 Å away), and lies 0.9 Å off the site, and one Al atom has moved 2.9 Å away from the defect's site.", "The defect's own relaxation in DD-RSH-CAM gained 0.82 eV at +5, 0.88 eV at +4, 0.64 eV at +3, 0.42 eV at +2, 0.39 eV at +1, 0.12 eV at 0 and 0.21 eV at −1.", "At a charge of −1 the defect can capture a hole from the valence-band top, which frees 9.76 eV. The atoms then move, by 1.6 amu^½ Å in mass-weighted distance, and give 1.53 eV to phonons, so the emission peaks at 8.23 eV. Of that relaxation, 0.69 eV is the correction for the cell's size, mostly for the ions' polarisation beyond it. The motion and its forces are only those within the cell. By the forces that set off that motion, the phonons' mean energy is 74 meV, and so the Huang–Rhys factor is 21. That makes the band 0.79 eV wide at half its height in the cold, and 0.84 eV at 300 K. The two states' parabolas cross 11.1 eV up, which is the classical barrier to capture without light. Any error in DD-RSH-CAM's gap passes into these energies. Stiff modes rule the phonons' mean energy, so the Huang–Rhys factor is a lower bound. This hybrid's light, as it's calculated here, wasn't checked against measurement.", "At a charge of +7 and +5 at least one starting structure didn't settle, or moved atoms too far out for this cell, and is left out. At a charge of +5 the correction for the cell's size is 7.8 eV. It takes the charge as a point, and hasn't been tested here at so high a charge, so what rests on that state is less sure than usual.", "In the study in r²SCAN, the last hole at a charge of +5 is bound hardly more deeply, if at all, than one that traps itself in the perfect crystal, which gains 1.62 eV with its self-interaction avoided. So it may belong or pass to the host, and that charge may not be stable. In our tests on seven alkali halides, DD-RSH-CAM's gap was within 0.45 eV of the measured one in five, and 0.8 and 1.3 eV too wide in the two fluorides. So this gap may be too wide, and levels may lie nearer one edge or both than is given."]}, "run_times": ["HSE06 single point, with a search for lower states, in our DFT code, 2 runs (64 atoms): 109 to 332 s each on 8 vCPUs (AMD EPYC, Intel Xeon).", "HSE06 relaxation, with a search for lower states, in our DFT code, 9 runs (64 atoms): 71 to 847 s each on 8 vCPUs (AMD EPYC, Intel Xeon).", "HSE06 band edges of the host in our DFT code (8 atoms): 6 s on 16 vCPUs (AMD EPYC).", "HSE06 relaxation of the host's own cell in our DFT code (8 atoms): 19 s on 8 vCPUs (AMD EPYC).", "HSE06 band edges of the host in our DFT code (8 atoms): 10 s on 8 vCPUs (AMD EPYC).", "DD-RSH-CAM single point, with a search for lower states, in our DFT code, 2 runs (64 atoms): 190 to 536 s each on 8 vCPUs (AMD EPYC, Intel Xeon).", "DD-RSH-CAM relaxation, with a search for lower states, in our DFT code, 10 runs (64 atoms): 182 to 879 s each on 8 vCPUs (AMD EPYC, Intel Xeon).", "DD-RSH-CAM band edges of the host in our DFT code (8 atoms): 11 s on 16 vCPUs (AMD EPYC).", "DD-RSH-CAM relaxation of the host's own cell in our DFT code (8 atoms): 32 s on 8 vCPUs (AMD EPYC).", "DD-RSH-CAM band edges of the host in our DFT code (8 atoms): 18 s on 8 vCPUs (AMD EPYC).", "HSE06 single point of a reference in our DFT code, 2 runs (2 to 32 atoms): 5 to 114 s each on 8 vCPUs (AMD EPYC).", "r²SCAN single point, with a search for lower states, in our DFT code, 7 runs (64 atoms): 21 to 98 s each on 8 vCPUs (AMD EPYC, Intel Xeon).", "r²SCAN single point of a reference in our DFT code, 2 runs (2 to 32 atoms): 5 to 18 s each on 8 vCPUs (AMD EPYC, Intel Xeon).", "G₀W₀ of the host in our DFT code (8 atoms): 5 s on 16 vCPUs (AMD EPYC).", "G₀W₀ of a doped supercell in our DFT code, 4 runs (64 atoms): 41 to 103 s each on 16 vCPUs (Intel Xeon)."]}